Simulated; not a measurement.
{"formula": "GdPSeS3", "space_group": "P2_1/m", "property": "altermagnetism and spin splitting", "method": {"name": "r²SCAN+rVV10", "program": "dft", "known_error": "Its classing of a given order agreed with a second analysis for all 137 antiferromagnets in our tests, so it is as sure as the calculated order and structure."}, "notes": ["These values belong to the calculated collinear order, which may well not be the real one, and another order would have others.", "The remaining notes are on the crystal's structure and ground state.", "The gap in r²SCAN+rVV10 is typically 20 to 30% too narrow, by our tests.", "r²SCAN+rVV10 can choose the wrong magnetic order, or give one to a crystal that really has none."], "caution": "The crystal's structure or ground state is in some doubt; see the notes after the results.", "values": {"is_altermagnet": false, "largest_spin_moment_within_a_sphere_μB": 6.98}, "structure": {"cell": {"a": 6.508, "b": 6.463, "c": 6.866, "beta": 93.36}, "sites": [["Gd", "2e", 0.2073, 0.25, 0.4305], ["P", "2e", 0.7028, 0.25, 0.2892], ["Se", "2e", 0.6343, 0.25, 0.6039], ["S", "2e", 0.4468, 0.25, 0.1136], ["S", "4f", 0.1069, 0.5022, 0.7538]], "relaxed_in": "r²SCAN+rVV10", "starting_structure": "a calculated one from the Open Quantum Materials Database"}, "ground_state": {"method": "r²SCAN+rVV10", "program": "dft", "energy_above_hull_meV_per_atom": 11, "magnetic_order": "antiferromagnetic", "kind_of_order_is_decided_in_this_method": false}, "notes_on_the_results": {"notes": ["In the calculated order, spins are opposed in all of the Gd–Gd pairs at 4.35 Å and in all at 5.04 Å. The real crystal's pattern can be another.", "It isn't an altermagnet, since an inversion takes one spin's atoms to the other's, which makes the two spins' bands the same at every k-point. None of the orders that were searched is one.", "The remaining notes are on the crystal's structure and ground state.", "The crystal's relaxation began in space group P-1 with 12 atoms in the primitive cell, and ended within 0.03 Å of the higher symmetry of space group P2_1/m.", "The magnetic order is undecided, since the lowest states are too close to rank with confidence.", "The gap depends on the order: in r²SCAN+rVV10 and on the same k-points, another state, with a net moment of 7.0 μB per formula unit, has a gap that is 0.14 eV narrower."]}}